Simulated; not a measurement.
{"formula": "VMo5", "space_group": "Cmmm", "property": "Bader charges", "method": {"name": "r²SCAN, with Bader's analysis of the density", "program": "our DFT code", "known_error": "In our tests on over 100 crystals, our DFT code's and VASP's mean charges of an element differed by 0.01 e in the median, and by about 0.3 e at most, in perchlorates, where our DFT code's match a calculation with all the electrons."}, "notes": ["Sites are numbered by element in the order of the structure's list, and are given only where an element's atoms differ by 0.05 e or more.", "A Bader charge is not an oxidation state: in a salt it's usually smaller, and in an alloy it also counts how the atoms share the space.", "Our own script averages the atoms' charges, and gives any maximum of the density on a bond between two like atoms of a non-metal or metalloid to those atoms.", "Electrons between the atoms, as in an electride, count as an atom's unless the density has a maximum there."], "values": {"mean_charges_e": {"V": 0.75, "Mo": -0.15}, "charges_of_unlike_sites_e": {"Mo1": -0.12, "Mo2": -0.17, "Mo3": -0.15}, "mean_basin_volumes_Å3": {"V": 10.8, "Mo": 16.1}}, "structure": {"cell": {"a": 4.418, "b": 9.369, "c": 4.413}, "sites": [["V", "2a", 0, 0, 0], ["Mo", "2c", 0.5, 0, 0.5], ["Mo", "4i", 0, 0.3333, 0], ["Mo", "4j", 0, 0.1654, 0.5]], "relaxed_in": "r²SCAN", "starting_structure": "a calculated one from the Alexandria database"}, "ground_state": {"method": "r²SCAN", "program": "our DFT code", "energy_above_hull_meV_per_atom": 0, "magnetic_order": "none"}, "run_times": {"this_property": ["Our DFT code, r²SCAN single point with Bader charges (6 atoms, 972 k-points): 26 s on 4 vCPUs (AMD EPYC)."]}}